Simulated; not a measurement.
{"formula": "RbHgScTe3", "space_group": "Cmcm", "property": "orbital make-up of the electronic states", "method": {"name": "r²SCAN+rVV10, with Löwdin's projections of the states", "program": "our DFT code", "known_error": "In our tests on 61 crystals, our DFT code and VASP agreed within 0.05 eV on a centre and 1 point on a share nine times in ten, but another choice of orbitals often changes a share by 10 to 60% of itself, and typically moves a centre by 0.1 eV, or by 0.3 for an early metal's d and 0.7 for a metal's p."}, "notes": ["Our DFT code projects the states on free atoms' orbitals, made orthogonal by Löwdin's method, and our own script averages over energy, so counts and shares are approximate.", "A shell's centre is the mean energy of the middle 80% of its filled states, over all its element's atoms, and its marks are the means around their 10% and 90% points. Its count includes its share of the bonds, so a formally empty shell has one too.", "Energies are from the valence-band top, and states are counted down to −17 eV. A shell may have gaps between its marks, so its centre is a mean and needn't be a level. Weight in a distant band can pull a mark far out, and the centre too.", "The shares of the highest filled and the lowest empty state are means over any states that are degenerate with them. Those within 0.3 eV can differ, since a flatter band nearby can outweigh that state.", "The rest of the states lies in shells that aren't named, such as most elements' outer s, or in no orbital, as between the atoms. Most metals' empty p shells aren't projected on, so their neighbours' counts and shares take in part of that weight.", "The d shell of Sc is wide enough to take in part of the neighbours' states, so its weight in the filled states can be too high.", "These states are calculated without spin–orbit coupling, which would split Hg 5d, Rb 4p and Te 5p.", "The remaining notes are on the crystal's structure and ground state.", "Without spin–orbit coupling, a narrow gap in r²SCAN+rVV10 of a compound of Sb, Te, Hg or Tl can be too wide as well as too narrow.", "With spin–orbit coupling a gap in r²SCAN+rVV10 is usually too narrow, so it needn't be nearer the real one than the gap without."], "values": {"filled_shells": {"Rb 4p": {"electrons_per_atom": 6.0, "centre_eV": -11.7, "lower_mark_eV": -11.9, "upper_mark_eV": -11.2}, "Hg 5d": {"electrons_per_atom": 9.9, "centre_eV": -7.43, "lower_mark_eV": -7.8, "upper_mark_eV": -6.9}, "Sc 3d": {"electrons_per_atom": 1.6, "centre_eV": -2.33, "lower_mark_eV": null, "upper_mark_eV": -1.2}, "Te 5s": {"electrons_per_atom": 1.8, "centre_eV": -11.03, "lower_mark_eV": -11.8, "upper_mark_eV": -8.1}, "Te 5p": {"electrons_per_atom": 4.8, "centre_eV": -2.28, "lower_mark_eV": -4.6, "upper_mark_eV": -1.0}}, "shares_within_0.3_eV_of_the_valence_band_top_percent": {"Te 5p": 92, "Hg 5d": 3, "Sc 3d": 3, "the rest": 2}, "shares_within_0.3_eV_of_the_conduction_band_bottom_percent": {"Sc 3d": 80, "Te 5p": 7, "Te 5s": 1, "the rest": 12}, "shares_of_the_highest_filled_state_percent": {"Te 5p": 95, "Hg 5d": 3, "the rest": 1}, "shares_of_the_lowest_empty_state_percent": {"Sc 3d": 56, "Te 5p": 12, "Te 5s": 2, "the rest": 30}}, "structure": {"cell": {"a": 4.335, "b": 15.971, "c": 11.45}, "sites": [["Rb", "4c", 0, 0.2446, 0.25], ["Hg", "4c", 0, 0.547, 0.25], ["Sc", "4a", 0, 0, 0], ["Te", "4c", 0, 0.9311, 0.25], ["Te", "8f", 0, 0.3741, 0.5356]], "relaxed_in": "r²SCAN+rVV10", "starting_structure": "a calculated one from the Open Quantum Materials Database"}, "ground_state": {"method": "r²SCAN+rVV10", "program": "our DFT code", "energy_above_hull_meV_per_atom": 12, "magnetic_order": "none"}, "notes_on_the_results": {"notes": ["Part of Sc 3d lies far down, among the s bands, which pull its lower mark down to −7.0 eV, so that isn't given as a value.", "The highest energy at which Rb 4p holds most of the states is −11.42 eV, with no empty range between that and the next filled states."]}, "run_times": {"this_property": ["Our DFT code, r²SCAN+rVV10 single point with density of states (12 atoms, 108 k-points, 845-point k-mesh for the density of states): 33 s on 16 vCPUs (AMD EPYC)."]}}